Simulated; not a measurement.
{"formula": "Zn2Mn3O8", "space_group": "P6_3mc", "property": "band gap", "method": {"name": "HSE06, without phonons or spin–orbit coupling", "program": "dft", "known_error": "In our tests on 44 magnetic insulators of 3d metals, HSE06 missed the measured gap, mostly an edge of absorption, by 0.7 eV on average, and was usually too wide."}, "notes": ["The least direct gap is taken within one spin.", "HSE06's band edges were sought on its k-mesh, at points where the ground state's bands lie at or near their edges, and where its own levels pointed to a narrower gap. So a place that symmetry doesn't fix is usually taken from those bands, and is only rough.", "Excitations within a partly filled d shell can absorb light far below this gap.", "Coordinates of k are in the reciprocal axes of the conventional cell.", "The remaining notes are on the crystal's structure and ground state.", "r²SCAN+U can choose the wrong magnetic order, or give one to a crystal that really has none."], "caution": "The crystal's structure or ground state is in some doubt; see the notes after the results.", "values": {"band_gap_eV": 2.83, "gap_type": "indirect", "valence_top_at": "Γ", "conduction_bottom_at": "M", "least_direct_gap_eV": 3.04, "least_direct_gap_at": "near k = (0.43, 0, 0)", "sizes_of_the_largest_moments_within_atomic_spheres_μB": {"Mn": 2.62}}, "structure": {"cell": {"a": 5.756, "c": 9.234}, "sites": [["Zn", "2b", "1/3", "2/3", 0], ["Zn", "2b", "1/3", "2/3", 0.3861], ["Mn", "6c", 0.1636, 0.8364, 0.6742], ["O", "2a", 0, 0, 0.0688], ["O", "2b", "1/3", "2/3", 0.7821], ["O", "6c", 0.158, 0.842, 0.2768], ["O", "6c", 0.482, 0.518, 0.5561]], "relaxed_in": "r²SCAN+U (U = 1.7 eV on Mn)", "starting_structure": "a calculated one from the Materials Project"}, "ground_state": {"method": "r²SCAN+U", "program": "dft", "energy_above_hull_meV_per_atom": 14, "band_gap_eV": 1.53, "magnetic_order": "ferromagnetic"}, "notes_on_the_results": {"notes": ["Both edges belong to the majority spin.", "The remaining notes are on the crystal's structure and ground state.", "The crystal lies 14 meV per atom above another structure of this formula, one built by analogy with a form of Co₂Mn₃O₈, in space group Pmn2_1."]}, "run_times": {"this_property": ["HSE06 single point with band energies (26 atoms, 48 k-points, bands at 5 k-points, spin-polarised): 86 s on 16 vCPUs (AMD EPYC 9R45)."]}}